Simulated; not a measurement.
{"formula": "Cs2NaCaBr5", "space_group": "Cmc2_1", "property": "relaxed structure and formation energy", "method": {"name": "r²SCAN+rVV10", "program": "dft"}, "notes": ["The hull is built from a list of measured and predicted phases of these elements, in the same method. Most of those were relaxed by a learned potential and then loosely by DFT, which in a few left the potential's cell as it was.", "A label such as Cs1 counts that element's sites, in the structure's order.", "The formation energy is relative to bcc Cs, bcc Na, fcc Ca and solid Br₂.", "Our list of phases has no other structure of this formula, so none was compared.", "The gap of a halide in r²SCAN+rVV10 is typically 25 to 35% too narrow, by our tests."], "caution": "Some of these results are doubtful; see the notes after them.", "values": {"formation_energy_eV_per_atom": -2.064, "energy_above_hull_meV_per_atom": 47, "cohesive_energy_eV_per_atom": 3.43, "band_gap_eV": 4.71, "gap_is_direct": true, "least_direct_gap_eV": 4.71, "density_g_per_cm3": 3.72, "volume_Å3_per_atom": 36.11, "magnetic_order": "none", "dimensions_of_bonding": 3, "is_polar": true, "nearest_neighbours_Å": {"Na–Br": 2.73, "Ca–Br": 2.89, "Cs–Br": 3.45}, "neighbours": {"Cs1": "8 Br at 3.45 to 3.94 Å", "Cs2": "8 Br at 3.45 to 3.90 Å", "Na": "5 Br (4 at 2.73 to 3.10 and 1 at 3.60 Å) [distorted NaBr₅ trigonal bipyramid]", "Ca": "6 Br at 2.89 to 2.96 Å [CaBr₆ octahedron, angles 81 to 100°]", "Br1": "2 Na at 2.78 Å, 1 Ca at 2.89 Å and 2 Cs at 3.85 and 3.90 Å", "Br2": "2 Ca at 2.94 Å (100° apart) and 3 Cs (1 at 3.51 and 2 at 3.62 Å)", "Br3": "2 Ca at 2.96 Å (99° apart), 1 Na at 3.60 Å and 3 Cs (1 at 3.62 and 2 at 3.94 Å)", "Br4": "1 Ca at 2.91 Å, 1 Na at 3.10 Å and 4 Cs (2 at 3.70 and 2 at 3.71 Å)", "Br5": "1 Na at 2.73 Å and 4 Cs at 3.45 Å"}, "lowest_mixture_of_other_formulas": [{"formula": "CsCaBr3", "space_group": "I4/mcm", "share_of_atoms": 0.556, "formation_energy_eV_per_atom": -2.256, "structure_is_by_analogy": true}, {"formula": "CsBr", "space_group": "Pm-3m", "share_of_atoms": 0.222, "formation_energy_eV_per_atom": -2.06, "structure_is_from": "the Materials Project"}, {"formula": "NaBr", "space_group": "Fm-3m", "share_of_atoms": 0.222, "formation_energy_eV_per_atom": -1.8, "structure_is_from": "the Materials Project"}], "energy_above_that_mixture_meV_per_atom": 47}, "structure": {"cell": {"a": 4.499, "b": 19.505, "c": 14.817}, "sites": [["Cs", "4a", 0, 0.1074, 0], ["Cs", "4a", 0, 0.1399, 0.3912], ["Na", "4a", 0, 0.4875, 0.2234], ["Ca", "4a", 0, 0.2061, 0.6803], ["Br", "4a", 0, 0.0619, 0.6339], ["Br", "4a", 0, 0.2828, 0.053], ["Br", "4a", 0, 0.3143, 0.3075], ["Br", "4a", 0, 0.3551, 0.6933], ["Br", "4a", 0, 0.4937, 0.9062]], "relaxed_in": "r²SCAN+rVV10", "before_relaxation": {"source": "a calculated one from the Alexandria database", "space_group": "Cmc2_1", "cell": {"a": 4.561, "b": 20.507, "c": 15.626}, "sites": [["Cs", "4a", 0, 0.0944, 0], ["Cs", "4a", 0, 0.1372, 0.3604], ["Na", "4a", 0, 0.4425, 0.2139], ["Ca", "4a", 0, 0.2158, 0.6397], ["Br", "4a", 0, 0.0742, 0.6081], ["Br", "4a", 0, 0.2727, 0.0157], ["Br", "4a", 0, 0.3039, 0.2616], ["Br", "4a", 0, 0.3541, 0.6699], ["Br", "4a", 0, 0.4995, 0.8745]]}}, "notes_on_the_results": {"notes": ["DFT reaches this structure both by itself and after a learned potential has taken the relaxation's first steps. No distortion of lower symmetry was looked for, except any that an order of spins or orbitals brings, so the crystal may be unstable against one.", "The crystal's relaxation moved far from the starting structure.", "Through its 5 Br, Na shares edges with 2 Ca, and corners with 2 Na (Na–Br–Na 108°) and 1 Ca. Through its 6 Br, Ca shares edges with 2 Na and 2 Ca, and a corner with 1 Na. That count leaves out Cs.", "No moments survive from a start with parallel spins.", "The band gap is direct, at Γ."], "on_the_method": {"known_error": "On compounds with a large volume per atom in our tests, it missed measured formation enthalpies by 0.06 eV per atom and volumes by 1.7% on average. Its competing phases and elements may have used any of our builds. Put on one zero, their energies agreed within 0.13 meV per atom in nine of ten, but about one magnetic run in fifty ended in another state."}}, "run_times": {"relaxation_and_ground_state": ["The learned potential PET-MAD, first guess at the structure, which DFT may not use (18 atoms): 16 s on 4 vCPUs (AMD EPYC).", "r²SCAN+rVV10 single point (18 atoms, 20 k-points, spin-polarised): 77 s on 4 vCPUs (Intel Xeon).", "r²SCAN+rVV10 single point (18 atoms, 20 k-points, spin-polarised): 20 s on 16 vCPUs (Intel Xeon).", "r²SCAN+rVV10 relaxation, 3 runs (18 atoms): from 20 s (80 k-points, 2 steps) to 46 s (20 k-points, 9 steps) on 16 vCPUs (Intel Xeon), summing to 89 s.", "r²SCAN+rVV10 single point with band energies (18 atoms, 20 k-points, bands at 28 k-points): 9 s on 16 vCPUs (AMD EPYC).", "r²SCAN+rVV10 single point with band energies (18 atoms, 20 k-points, bands at 4 k-points): 39 s on 4 vCPUs (Intel Xeon).", "Together these used 40 vCPU-minutes."]}}